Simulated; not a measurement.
{"formula": "YPSe4", "space_group": "P-1", "property": "large polarons", "method": {"name": "r²SCAN+rVV10, by Fröhlich's model and Feynman's solution of it, from the band masses, the Born charges and the vibrations at Γ, with the response to a field in r²SCAN", "program": "dft", "known_error": "In our tests on six simple semiconductors and halides, the electrons' coupling lay within 20% of the value that follows from measurements in five (listed by Devreese, arXiv:cond-mat/0004497) and was half of it in CuCl (whose measured phonon we took from memory), and holes, edges of d or f bands and compounds of Pb, Bi or Po weren't tested."}, "notes": ["Spin–orbit coupling is left out. Where an edge is made of the levels of Se, other than s levels, it can change that carrier's mass severalfold, and the other values change with the mass.", "Masses are in electron masses, at the polar phonons' energy from each band edge, and α is the Fröhlich coupling. The model leaves out short-range forces, which can trap a carrier whatever its α.", "Here k is in the reciprocal vectors of the cell that is given.", "The remaining notes are on the crystal's structure and ground state.", "The gap in r²SCAN+rVV10 is typically 20 to 30% too narrow, by our tests."], "caution": "Some of these results are doubtful; see the notes after them.", "values": {"electron_frohlich_coupling": 1.0, "electron_polaron_binding_meV": 25, "electron_polaron_mass_m_e": 0.83, "hole_frohlich_coupling": null, "hole_polaron_binding_meV": null, "hole_polaron_mass_m_e": null, "mean_longitudinal_polar_phonon_meV": 25}, "structure": {"cell": {"a": 6.676, "b": 6.862, "c": 7.138, "alpha": 85.67, "beta": 87.79, "gamma": 83.23}, "sites": [["Y", "2i", 0.2076, 0.2061, 0.0648], ["P", "2i", 0.3048, 0.7625, 0.7968], ["Se", "2i", 0.0861, 0.0282, 0.7352], ["Se", "2i", 0.1123, 0.5257, 0.7595], ["Se", "2i", 0.3857, 0.7688, 0.0966], ["Se", "2i", 0.4287, 0.258, 0.386]], "relaxed_in": "r²SCAN+rVV10", "starting_structure": "a calculated one from the Open Quantum Materials Database"}, "ground_state": {"method": "r²SCAN+rVV10", "program": "dft", "energy_above_hull_meV_per_atom": 0, "magnetic_order": "none"}, "notes_on_the_results": {"notes": ["ε∞ is 6.07 and ε₀ is 8.88, and 1/ε∞ − 1/ε₀, as a mean over directions, is 0.0497. The longitudinal polar modes that screen most lie between 15 and 55 meV. One mean stands for them only roughly.", "Electrons, at a point near k = (0.07, 0.01, 0.3): the conductivity mass is 0.68, and α uses ⟨√m⟩² = 0.73. Summed over the polar modes, α is 1.00, and with a mean phonon of 25 meV the length √(ħ/2mω) is 14.4 Å. The polaron is bound by 25.4 meV, and its mass is 0.83. With the band's anisotropy, the coupling is taken to add to the polaron's mass as α = 1.12 would in a round band. By direction and band, the masses run from about 0.47 to 1.7 or more, so one mass stands for them only roughly.", "Holes, at a point near k = (−0.35, 0.04, 0.14): the conductivity mass is 1.2, and α uses ⟨√m⟩² = 1.3. Summed over the polar modes, α is 1.34, and with a mean phonon of 26 meV the length √(ħ/2mω) is 10.9 Å. The polaron is bound by 34.9 meV, and its mass is 1.5. With the band's anisotropy, the coupling is taken to add to the polaron's mass as α = 1.50 would in a round band. By direction and band, the masses run from about 0.75 to 3.0 or more, so one mass stands for them only roughly. None of these numbers for the holes counts as a value, since in r²SCAN+rVV10 another valley at the zone-boundary point k = (0, 0, 0.5), or a flat stretch of the band, lies within 0.05 eV of their edge, and the model leaves that out.", "With so narrow a calculated gap, ε∞ and a light band's mass can be far off, and the polarons' values with them."]}, "run_times": {"this_property": ["r²SCAN+rVV10 finite-difference Γ-point phonons with their ground state (12 atoms, 48 k-points): 4.2 min on 16 vCPUs (Intel Xeon).", "r²SCAN DFPT permittivity and Born charges with their ground state (12 atoms, 48 k-points, further k-points of its own for the field's response): 80 s on 16 vCPUs (Intel Xeon).", "r²SCAN+rVV10 single point with band energies, 4 runs (12 atoms, 36 k-points): from 5 s (bands at 22 k-points) to 27 s (bands at 393 k-points) on 16 vCPUs, summing to 53 s.", "r²SCAN+rVV10 single point with band energies, 2 runs (12 atoms, 36 k-points, bands at 1 k-point): 14 s each on 4 vCPUs (Intel Xeon).", "Together these used 1.7 vCPU-hours."]}}